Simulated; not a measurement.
{"formula": "BaTiO3", "space_group": "P4mm", "property": "the band gap in the modified Becke–Johnson potential, a semilocal stand-in for a hybrid", "method": {"name": "the mBJ potential, starting from the crystal as relaxed in r²SCAN", "program": "VASP 6.6.1", "run_in": "mBJ", "in_general": "Tran and Blaha's potential (2009) is made for gaps. It is self-consistent on the ground state's structure and magnetic order, without spin–orbit coupling. In our tests against measured gaps, it erred by 0.2 eV without bias for 29 common s–p semiconductors, where r²SCAN was 0.55 too low. mBJ averaged 0.7 too low for wide-gap insulators, 0.4 for empty d shells and 1.3 for copper(I). Open d shells can be far off. VASP gives the potential and its levels, and our own scripts find the band edges.", "caveats": ["The authors of mBJ fitted its two parameters to the measured band gaps of 23 solids, and this crystal may have been among them."]}, "values": {"band_gap_in_mBJ_in_eV": 2.6, "excess_of_the_least_direct_gap_over_the_band_gap_in_mBJ_in_eV": 0.45}, "structure": {"cell": {"a": 3.972, "c": 4.113}, "sites": [["Ba", "1a", 0, 0, 0], ["Ti", "1b", 0.5, 0.5, 0.4819], ["O", "1b", 0.5, 0.5, 0.0391], ["O", "2c", 0.5, 0, 0.5221]], "relaxed_in": "r²SCAN", "starting_structure": "a measured one from the Crystallography Open Database"}, "notes_on_the_results": {"notes": ["Band gap in mBJ, by VASP, on the structure that r²SCAN gave: 2.60 eV, indirect, from A to Γ. The least direct gap is 3.04 eV, at Γ.", "The potential's strength c, which follows from the cell's mean of |∇ρ|/ρ, is 1.38. Becke and Johnson's own potential has c = 1.", "Band gap in r²SCAN itself, by our DFT code in the ground state: 2.23 eV, indirect, from A to Γ."]}, "run_times": {"this_calculation": ["VASP, mBJ ground state and band-edge search (5 atoms, 128 k-points): 39 s on 16 vCPUs (AMD EPYC)."]}}